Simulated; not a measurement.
{"formula": "Cr3.75V1.25Si3", "space_group": "I4/mcm", "property": "random alloy", "of": {"alloy": "(Cr1-xVx)5Si3", "x": 0.25}, "method": {"name": "r²SCAN on a special quasirandom cell of 64 atoms, at 0 K and without the entropy of mixing", "program": "The DFT code, and icet 4.0 for the arrangement", "known_error": "We have no test on such alloys, and in our tests on eight alloys of two metals, the mixing energy missed the measured or fitted one by 17 meV per atom on average, and by 48 in Cu–Au."}, "notes": ["In our tests on metals, r²SCAN made strong magnets' moments 14% too large on average, and gave moments to many that have no magnetic order, which can also shift a mixing energy.", "V is spread evenly over 2 kinds of site, though real atoms may prefer one.", "r²SCAN puts the magnetic metals Cr, Fe and Co too low in energy beside many of their compounds, so one that has been made can seem unstable, most of all where that element is among its competing phases. In our tests, the formation energies of CoSb, Co₂P, Zr₂Co, HfCo₂, FeGe, FeSi and Cr₃Si lay about 0.1 to 0.2 eV per atom above measured ones, but those of Pt's alloys with Cr or Fe (CrPt₃, FePt, FePt₃ and Fe₃Pt) lay about as far below."], "structure": {"cell": {"a": 9.262, "c": 4.652}, "sites": [[{"Cr": 0.75, "V": 0.25}, "4b", 0, 0.5, 0.25], [{"Cr": 0.75, "V": 0.25}, "16k", 0.0781, 0.2258, 0], ["Si", "4a", 0, 0, 0.25], ["Si", "8h", 0.1641, 0.6641, 0]], "relaxed_in": "r²SCAN", "starting_structure": "one between the relaxed Cr5Si3 and V5Si3, both begun in the structure of Cr5Si3, which is a measured one from the Crystallography Open Database"}, "values": {"mixing_energy_meV_per_atom": 2.4, "interaction_parameter_eV_per_shared_site": 0.021, "formation_energy_eV_per_atom": -0.295, "net_spin_moment_μB_per_atom": null, "mean_sizes_of_spin_moments_in_atomic_spheres_μB": {"Cr": 1.67, "V": 0.56}, "density_g_per_cm3": 5.71, "volume_Å3_per_atom": 12.47, "volume_above_vegards_law_percent": 1.0}, "ground_state": {"method": "r²SCAN", "program": "dft", "energy_above_hull_meV_per_atom": 26}, "notes_on_the_results": {"notes": ["Among measured and predicted phases the hull is of Cr5Si3 (P6_3/mcm) and V4CrSi3 (I4/mcm), and lies 24 meV per atom below the end members in this structure, from which the mixing energy is taken.", "The mixing energy takes the end members on the cell's own k-points, and would be 2.4 meV per atom with them on their usual meshes. In our tests on small cells of metals, the k-points left errors of up to 4 meV per atom in the mixing energy.", "The cell's spins were started in the antiferromagnetic order that was found for Cr5Si3. No other start was tried, so a lower state may exist, and a real alloy's spins may be disordered. The mixing energy is taken from each end member's own lowest state, which for V5Si3 has no moments.", "The cell's net moment of 0.07 μB per atom doesn't count as a value, since it depends on how this one arrangement shares the atoms between the two directions of spin.", "The structure is the supercell's average, in Cr5Si3's symmetry, and the atoms lie up to 0.05 Å from its sites. A learned potential took the relaxation's first steps, and DFT finished it.", "The formation energy is relative to antiferromagnetic bcc Cr, bcc V and diamond Si.", "The Cr₅Si₃ on the hull lies 29 meV per atom below a measured form, which is in space group I4/mcm (COD 1527284)."]}, "run_times": {"this_property": ["r²SCAN single point, 3 runs (16 atoms): from 9 s (320 k-points, light settings) to 18 s (45 k-points, spin-polarised) on 4 vCPUs, summing to 43 s.", "r²SCAN single point, 40 runs (spin-polarised): from 7 s (16 atoms, 256 k-points, light settings) to 82 s (16 atoms, 320 k-points, light settings) on 16 vCPUs, summing to 17 min.", "r²SCAN relaxation (16 atoms, 192 k-points, spin-polarised, 8 steps): 2.6 min on 4 vCPUs (Intel Xeon Platinum 8259CL).", "r²SCAN relaxation, 10 runs (16 atoms, spin-polarised): from 21 s (180 k-points, 8 steps) to 1.7 min (192 k-points, 7 steps) on 16 vCPUs (AMD EPYC), summing to 6.8 min.", "r²SCAN single point, 43 runs (16 atoms, 320 k-points, spin-polarised, light settings): 20 s to 17 min each on 16 vCPUs, summing to 3.7 h.", "r²SCAN single point, 11 runs (16 atoms, 320 k-points, spin-polarised, light settings): 4.5 to 13 min each on 32 vCPUs, summing to 69 min.", "r²SCAN single point, with its SCF unconverged, 11 runs (16 atoms, 320 k-points, spin-polarised, light settings): 6.9 to 12 min each on 16 vCPUs (AMD EPYC), summing to 1.7 h.", "r²SCAN single point with band energies (16 atoms, 540 k-points, bands at 314 k-points, spin-polarised): 54 s on 16 vCPUs (AMD EPYC).", "The learned potential PET-OMat, first guess at the structure, which DFT may not use (16 atoms): 7 s on 4 vCPUs (AMD EPYC).", "r²SCAN single point, 2 runs (16 atoms): 10 s (320 k-points, light settings) and 11 s (45 k-points, spin-polarised) on 4 vCPUs (AMD EPYC).", "r²SCAN single point, 17 runs: from 8 s (16 atoms, 320 k-points, spin-polarised, light settings) to 14 min (64 atoms, 144 k-points, spin-polarised) on 16 vCPUs (AMD EPYC), summing to 19 min.", "r²SCAN relaxation, 2 runs (6 steps): 10 s (16 atoms, 180 k-points) and 13 min (64 atoms, 60 k-points, spin-polarised) on 16 vCPUs (AMD EPYC).", "r²SCAN single point with band energies (16 atoms, 320 k-points, bands at 129 k-points): 11 s on 16 vCPUs (AMD EPYC).", "The learned potential PET-OMat, relaxations of the shaken end members, with the choice of their supercell (64 atoms): 23 s on 4 vCPUs (AMD EPYC).", "icet and the learned potential PET-OMat, search for a special quasirandom structure, and its relaxation to start DFT from (64 atoms): 32 s on 4 vCPUs (AMD EPYC).", "r²SCAN relaxation, unconverged (64 atoms, 60 k-points, spin-polarised, 6 steps): 17 min on 16 vCPUs (AMD EPYC).", "Together these used 143 vCPU-hours.", "Its runs, timed or not, include those on its pure end members."]}}